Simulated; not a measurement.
{"formula": "Zr2CoAs", "space_group": "Amm2", "property": "orbital make-up of the electronic states", "method": {"name": "r²SCAN, with Löwdin's projections of the states", "program": "our DFT code", "known_error": "In our tests on 61 crystals, our DFT code and VASP agreed within 0.05 eV on a centre and 1 point on a share nine times in ten, but another choice of orbitals often changes a share by 10 to 60% of itself, and typically moves a centre by 0.1 eV, or by 0.3 for an early metal's d and 0.7 for a metal's p."}, "notes": ["Our DFT code projects the states on free atoms' orbitals, made orthogonal by Löwdin's method, and our own script averages over energy, so counts and shares are approximate.", "A shell's centre is the mean energy of the middle 80% of its filled states, over all its element's atoms, and its marks are the means around their 10% and 90% points. Its count includes its share of the bonds, so a formally empty shell has one too.", "Energies are from the Fermi level, and states are counted down to −12 eV, or −17 for Zr 4d, As 4s and As 4p. A shell may have gaps between its marks, so its centre is a mean and needn't be a level. Weight in a distant band can pull a mark far out, and the centre too.", "Densities of states are of both spins, and are converged to about 5%, except beside narrow peaks and in dips. Those at the Fermi level are averaged over about 0.1 eV, so beside a steep edge they take in its tail.", "The rest of the states lies in shells that aren't named, such as most elements' outer s, or in no orbital, as between the atoms. Most metals' empty p shells aren't projected on, so their neighbours' counts and shares take in part of that weight.", "The remaining notes are on the crystal's structure and ground state.", "r²SCAN puts the magnetic metals Cr, Fe and Co too low in energy beside many of their compounds, so one that has been made can seem unstable, most of all where that element is among its competing phases.", "r²SCAN can give a metal moments that are too large, or that the real one lacks, and can choose the wrong order."], "caution": "The crystal's structure or ground state is in some doubt; see the notes after the results.", "structure": {"cell": {"a": 3.804, "b": 3.721, "c": 10.063}, "sites": [["Zr", "2a", 0, 0, 0], ["Zr", "2b", 0.5, 0, 0.2891], ["Co", "2a", 0, 0, 0.7361], ["As", "2b", 0.5, 0, 0.5737]], "relaxed_in": "r²SCAN", "starting_structure": "a calculated one from the Alexandria database"}, "values": {"filled_shells": {"Zr 4d": {"electrons_per_atom": 3.1, "centre_eV": -2.33, "lower_mark_eV": -5.9, "upper_mark_eV": -0.5}, "Co 3d": {"electrons_per_atom": 7.7, "centre_eV": -2.4, "lower_mark_eV": -3.9, "upper_mark_eV": -1.0}, "As 4s": {"electrons_per_atom": 1.5, "centre_eV": -12.27, "lower_mark_eV": -12.8, "upper_mark_eV": -10.1}, "As 4p": {"electrons_per_atom": 3.8, "centre_eV": -4.42, "lower_mark_eV": -5.9, "upper_mark_eV": -2.0}}, "states_at_the_fermi_level_per_eV_per_atom": 0.45, "mean_states_per_eV_per_atom_in_ranges_from_the_fermi_level": {"−1.5 to 0 eV": 0.74, "−0.3 to 0 eV": 0.45, "0 to 0.3 eV": 0.7, "0 to 1.5 eV": 0.69}, "shares_at_the_fermi_level_percent": {"Zr 4d": 66, "Co 3d": 24, "As 4p": 2, "the rest": 7}, "states_at_the_fermi_level_per_eV_per_atom_of_its_element": {"Zr 4d": 0.6, "Co 3d": 0.44, "As 4s": 0.006, "As 4p": 0.032}}, "ground_state": {"method": "r²SCAN", "program": "our DFT code", "energy_above_hull_meV_per_atom": 39, "magnetic_order": "antiferromagnetic"}, "notes_on_the_results": {"notes": ["Within 1.5 eV of the Fermi level the density of states, per eV and atom and averaged over about 0.1 eV, is highest (1.06) at the lower end of that range. Within 1.5 eV of the Fermi level it is lowest (0.32) at +1.35 eV.", "The remaining notes are on the crystal's structure and ground state.", "Another structure of this formula, one built by analogy with a form of Zr₂CoP, in space group P2_1/m, lies 17 meV per atom below the crystal.", "In its magnetic order, a distortion strains the crystal by up to 0.2%, which is averaged out in the structure that is given."]}, "run_times": {"this_property": ["Our DFT code, r²SCAN single point with density of states (8 atoms, 7×7×7 k-mesh, 13×13×13 k-mesh for the density of states, spin-polarised): 72 s on 16 vCPUs (AMD EPYC)."]}}